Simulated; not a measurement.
{"formula": "Rb2PaPu2S6", "space_group": "C2/m", "property": "refractive index and optical absorption", "method": {"name": "r²SCAN+rVV10 by independent particles, moved to HSE06's gap, without excitons, local fields, phonons or spin–orbit coupling", "program": "dft", "known_error": "We have no test on magnets, and in our tests on 54 other crystals with direct gaps over 1.2 eV, it missed the refractive index measured below the gap by 3% on average."}, "notes": ["Spin–orbit coupling, which is left out, splits a partly filled f shell, and may change the gap and this spectrum markedly.", "The onsets share the error of HSE06's gap. We have no test on such magnets, and in our tests on four magnetic dioxides of actinides HSE06 missed the measured gap by 0.3 eV on average.", "The remaining notes are on the crystal's structure and ground state.", "Few compounds of Pa have been made, so a missing competing phase is likelier than usual.", "A partly filled 5f shell has several states in r²SCAN, and a calculation can end in one that is up to 0.1 eV per atom above the lowest, with another gap and another ranking of the magnetic orders.", "The ground state's moments on protactinium and plutonium are the spins alone, without the orbital moments that spin–orbit coupling brings. The real moments on protactinium and plutonium, and their order, may be quite different, or they may vanish.", "r²SCAN puts the filled 5f levels of protactinium and plutonium too high and the empty ones too low, so the real gap may be much wider than r²SCAN's.", "r²SCAN+rVV10 can choose the wrong magnetic order, or give one to a crystal that really has none."], "caution": "Some of these results are doubtful; see the notes after them.", "values": {"refractive_index_at_long_wavelengths": 2.14, "electronic_permittivity": 4.6, "refractive_index_at_589_nm": 2.52, "refractive_index_at_589_nm_by_polarisation": {"along a": 3.09, "perpendicular to the ab plane": 2.03, "along b": 2.44}, "birefringence_at_long_wavelengths": 0.318, "birefringence_at_589_nm": 1.062, "abbe_number": null, "onset_of_direct_absorption_at_1_per_μm_eV": 2.08, "onset_above_band_gap_eV": 0.03, "onset_of_direct_absorption_at_10_per_μm_eV": 2.08, "direct_absorption_at_589_nm_per_μm": 18, "efficiency_of_an_ideal_solar_cell_0.5_μm_thick_by_direct_absorption_percent": 14.8}, "structure": {"cell": {"a": 7.15, "b": 12.27, "c": 8.065, "beta": 107.34}, "sites": [["Rb", "4g", 0, 0.169, 0], ["Pa", "2c", 0, 0, 0.5], ["Pu", "4h", 0, 0.3343, 0.5], ["S", "4i", 0.259, 0, 0.31], ["S", "8j", 0.2263, 0.1641, 0.6899]], "relaxed_in": "r²SCAN+rVV10", "starting_structure": "a calculated one from the Alexandria database"}, "ground_state": {"method": "r²SCAN+rVV10", "program": "dft", "energy_above_hull_meV_per_atom": 26, "magnetic_order": "antiferromagnetic", "kind_of_order_is_decided_in_this_method": false}, "notes_on_the_results": {"notes": ["Every transition is moved up by 1.91 eV, which makes the least direct gap 2.08 eV, as in HSE06. The band gap in HSE06 is 2.05 eV, and without phonons nothing is absorbed between the two.", "The transition across r²SCAN+rVV10's least direct gap is forbidden or nearly so: its Kane energy 2|p|²/m is under 0.01 eV. No transition at that point up to 3.0 eV higher has a mean Kane energy of 1 eV. But absorption is strong just above that gap, so the transition across the least direct gap doesn't describe the edge.", "Some polarisation reaches 1 per μm at 2.08 eV, but from 2.50 to 2.75 eV none does, and only at 2.87 eV do they all. The first polarisation lies along a and the last along b, 90° apart. In between, the strongest absorption falls back to 0.00 per μm, at 2.64 eV.", "Up to 9 eV, the mean ε₂, smoothed by 0.1 eV, has 5 peaks, of which the lowest in energy and the most prominent are 1.8 at 2.1 eV, 1.8 at 3.9 eV, 2.7 at 4.4 eV and 4.8 at 6.6 eV.", "Light of 589 nm lies above the direct gap, so the index there is the real part of a complex one, which we haven't tested and which can change fast with the wavelength. The mean index doesn't rise from 656 nm to 486, where it is 2.34 and 2.19, so it has no Abbe number.", "The mean indices, the absorption, its onsets and the efficiency are from n and k averaged over the three principal polarisations, whose permittivities are the eigenvalues of the complex tensor. The electronic permittivity is the mean of those eigenvalues in the static limit, and so needn't be the mean index squared. At 589 nm the three polarisations have indices of 2.02, 2.44 and 3.09, and coefficients 4πk/λ of 0.41, 0.16 and 53 per μm. The onsets that are given for single polarisations are for linear ones, which needn't be these. Where the polarisations differ much, a real film or powder can be far from their mean, depending on its grains' size and orientation.", "Sunlight (AM1.5G) offers 13.5 mA/cm² above the band gap of 2.05 eV, of which a film 500 nm thick on a mirror, with no reflection at its front, absorbs 9.2. With only the radiative loss of a perfect absorber with that gap, a film's efficiency would be 14.8%. That is as uncertain as the absorption near the edge.", "The shift exceeds the gap that it corrects, so the strength of the absorption near the edge is uncertain. Where that absorption is strong, the index is uncertain too, even at long wavelengths. In a magnet one shift for all transitions is crude, and those within an ion's own shell, which colour many such crystals, are missing. With Pa and Pu, spin–orbit coupling could lower the edge by anything from almost nothing to about 1.2 eV, and no value from this spectrum is corrected for that. If p, d or f levels of Pa and Pu form a band edge, spin–orbit coupling mixes them, which can brighten a weak or forbidden transition, though not one that parity forbids, and can shrink the spread between polarisations. r²SCAN+rVV10 misplaces the f levels of Pa and Pu, so the transitions from or to them are unreliable."]}, "run_times": {"this_property": ["HSE06 single point with band energies, 2 runs (22 atoms, 12 k-points, bands at 7 k-points, spin-polarised): 18 to 20 min each on 32 vCPUs.", "PBEsol+U single point, 2 runs (22 atoms, 4 k-points, spin-polarised): 52 s to 3.5 min each on 4 vCPUs (Intel Xeon).", "PBEsol+U search for the lowest filling of the orbitals (22 atoms, 4 k-points, spin-polarised, light settings): 3.5 min on 4 vCPUs (Intel Xeon).", "r²SCAN+rVV10 single point with independent-particle optics, 2 runs (22 atoms, 72 k-points, spin-polarised): 1.8 min (1 k-point for the optics, 101 empty bands) and 78 min (190 empty bands, k·p interpolation between the k-points) on 16 vCPUs.", "Together these used 42 vCPU-hours."]}}